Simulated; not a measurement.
{"series": "adsorption of a growth species, as the crystal changes (reaction: Sb₂(g) → Sb₂*; face: (111)B-2×2; cover: none)", "what_changes": "the crystal", "about": "These values are gathered from the members' own records, and the series may have further members that aren't given here. A pair of members is compared in the methods that have both. The methods disagree on it if two put it in opposite orders, each by more than any stated margin, and it's otherwise too close to tell if one is within that margin. Signs are counted likewise. A percentage is null where the mean size is within the margin. Agreement between methods doesn't show that they're right.", "quantities": [{"quantity": "the adsorption energy, in eV", "methods_and_checks": ["Plane-wave PAW DFT on slabs in the DFT code, with no zero-point terms. A learned potential proposed the structures, r²SCAN+rVV10 converged them, and any other method is a single point on those. This sort of step hasn't been checked against measurements. Where 17 of our saddles' energies from the gas were set against experiments, mostly for small molecules on silicon and metals, r²SCAN+rVV10 was off by 0.38 eV on average (70% of their mean size), and too low in 16. On the same structures the error was 0.30 eV (55%) in rev-vdW-DF2, 0.28 eV (51%) in RPBE. RPBE has no dispersion term, so can put a state that dispersion binds, as it does a large adsorbed molecule, far too high. The methods' agreement is therefore also counted without it."], "members": [{"member": "GaAs", "note": "Its own record lists a doubt. It opens a bond of the surface's as it binds.", "r²SCAN+rVV10": -1.97, "HSE06-D3(BJ)": -2.44, "rev-vdW-DF2": -1.73, "RPBE": -0.99, "ωB97M-V": -1.98}, {"member": "InAs", "note": "Its own record lists a doubt. It opens a bond of the surface's as it binds.", "r²SCAN+rVV10": -2.0, "HSE06-D3(BJ)": -2.43, "rev-vdW-DF2": -1.74, "RPBE": -1.09, "ωB97M-V": -2.0}], "agreement": {"margin": 0.03, "all methods but RPBE": {"on_each_member's_sign": {"agree": 2, "disagree": 0}, "on_each_pair's_order": {"agree": 0, "disagree": 0, "too_close_to_tell": 1}}, "all methods": {"on_each_member's_sign": {"agree": 2, "disagree": 0}, "on_each_pair's_order": {"agree": 0, "disagree": 0, "too_close_to_tell": 1}}, "HSE06-D3(BJ) against r²SCAN+rVV10": {"on_each_member's_sign": {"agree": 2, "disagree": 0}, "on_each_pair's_order": {"agree": 0, "disagree": 0, "too_close_to_tell": 1}, "mean_difference": -0.45, "mean_absolute_difference_as_percent_of_the_mean_size": 22.7, "mean_absolute_difference_in_changes_between_members_as_percent_of_their_mean_size": 133.3}, "rev-vdW-DF2 against r²SCAN+rVV10": {"on_each_member's_sign": {"agree": 2, "disagree": 0}, "on_each_pair's_order": {"agree": 0, "disagree": 0, "too_close_to_tell": 1}, "mean_difference": 0.25, "mean_absolute_difference_as_percent_of_the_mean_size": 12.6, "mean_absolute_difference_in_changes_between_members_as_percent_of_their_mean_size": 66.7}, "ωB97M-V against r²SCAN+rVV10": {"on_each_member's_sign": {"agree": 2, "disagree": 0}, "on_each_pair's_order": {"agree": 0, "disagree": 0, "too_close_to_tell": 1}, "mean_difference": -0.005, "mean_absolute_difference_as_percent_of_the_mean_size": 0.3, "mean_absolute_difference_in_changes_between_members_as_percent_of_their_mean_size": 33.3}, "RPBE against r²SCAN+rVV10": {"on_each_member's_sign": {"agree": 2, "disagree": 0}, "on_each_pair's_order": {"agree": 0, "disagree": 0, "too_close_to_tell": 1}, "mean_difference": 0.945, "mean_absolute_difference_as_percent_of_the_mean_size": 47.6, "mean_absolute_difference_in_changes_between_members_as_percent_of_their_mean_size": 233.3}}}]}